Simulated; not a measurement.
{"formula": "Hf5ZrIn6", "space_group": "Cmmm", "property": "orbital make-up of the electronic states", "method": {"name": "r²SCAN, with Löwdin's projections of the states", "program": "our DFT code", "known_error": "In our tests on 61 crystals, our DFT code and VASP agreed within 0.05 eV on a centre and 1 point on a share nine times in ten, but another choice of orbitals often changes a share by 10 to 60% of itself, and typically moves a centre by 0.1 eV, or by 0.3 for an early metal's d and 0.7 for a metal's p."}, "notes": ["Our DFT code projects the states on free atoms' orbitals, made orthogonal by Löwdin's method, and our own script averages over energy, so counts and shares are approximate.", "A shell's centre is the mean energy of the middle 80% of its filled states, over all its element's atoms, and its marks are the means around their 10% and 90% points. Its count includes its share of the bonds, so a formally empty shell has one too.", "Energies are from the Fermi level, and states are counted down to −17 eV. A shell may have gaps between its marks, so its centre is a mean and needn't be a level. Weight in a distant band can pull a mark far out, and the centre too.", "Densities of states are of both spins, and are converged to about 5%, except beside narrow peaks and in dips. Those at the Fermi level are averaged over about 0.1 eV, so beside a steep edge they take in its tail.", "The rest of the states lies in shells that aren't named, such as most elements' outer s, or in no orbital, as between the atoms. Most metals' empty p shells aren't projected on, so their neighbours' counts and shares take in part of that weight.", "These states are calculated without spin–orbit coupling, which would split Hf 5d and In 5p."], "structure": {"cell": {"a": 4.394, "b": 13.188, "c": 8.88}, "sites": [["Hf", "2a", 0, 0, 0], ["Hf", "4i", 0, 0.3333, 0], ["Hf", "4j", 0, 0.3321, 0.5], ["Zr", "2d", 0, 0, 0.5], ["In", "4l", 0, 0.5, 0.2493], ["In", "8n", 0, 0.1669, 0.2492]], "relaxed_in": "r²SCAN", "starting_structure": "a calculated one from the Alexandria database"}, "values": {"filled_shells": {"Hf 5d": {"electrons_per_atom": 3.1, "centre_eV": -1.78, "lower_mark_eV": -5.2, "upper_mark_eV": -0.3}, "Zr 4d": {"electrons_per_atom": 3.2, "centre_eV": -1.64, "lower_mark_eV": -4.8, "upper_mark_eV": -0.3}, "In 5s": {"electrons_per_atom": 1.0, "centre_eV": -6.35, "lower_mark_eV": -8.8, "upper_mark_eV": -3.0}, "In 5p": {"electrons_per_atom": 2.3, "centre_eV": -3.13, "lower_mark_eV": -7.1, "upper_mark_eV": -0.9}}, "states_at_the_fermi_level_per_eV_per_atom": 0.55, "mean_states_per_eV_per_atom_in_ranges_from_the_fermi_level": {"−1.5 to 0 eV": 0.69, "−0.3 to 0 eV": 0.64, "0 to 0.3 eV": 0.5, "0 to 1.5 eV": 0.5}, "shares_at_the_fermi_level_percent": {"Hf 5d": 63, "In 5p": 15, "Zr 4d": 14, "In 5s": 2, "the rest": 6}, "states_at_the_fermi_level_per_eV_per_atom_of_its_element": {"Hf 5d": 0.84, "Zr 4d": 0.9, "In 5s": 0.024, "In 5p": 0.17}}, "ground_state": {"method": "r²SCAN", "program": "our DFT code", "energy_above_hull_meV_per_atom": 0, "magnetic_order": "none"}, "notes_on_the_results": {"notes": ["Within 1.5 eV of the Fermi level the density of states, per eV and atom and averaged over about 0.1 eV, is highest (0.96) at −0.75 eV. It stays above half of that from −1.18 to +0.42 eV. Within 1.5 eV of the Fermi level it is lowest (0.43) at +0.90 eV."]}, "run_times": {"this_property": ["Our DFT code, r²SCAN single point with density of states (12 atoms, 324 k-points, 2,048-point k-mesh for the density of states): 2.1 min on 16 vCPUs (Intel Xeon)."]}}